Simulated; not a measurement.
{"fragment": "IrCp(CO)", "formula": "IrC6H5O", "abbreviations": {"Cp": "cyclopentadienyl, C5H5"}, "face": "IrSi(011)", "about": "Part of a network of reactions for the thermal atomic layer deposition of IrSi on itself. The slab was cut from the crystal at rev-vdW-DF2's lattice (a = 5.556, b = 3.295, c = 6.265 Å), and is 7.4 Å thick, with its lowest 50% of atoms held and Si outermost. In rev-vdW-DF2 it had the lowest surface energy, by only 1 to 3%, of 38 endings of 9 low-index faces that aren't polar, each in its smallest cell, at chemical potentials midway between those of the film's equilibria with its two neighbouring solids. In rev-vdW-DF2's tests of this slab with Cl, CO and an adatom, a finer k-mesh than the energies' moved an energy of adsorption by up to 0.03 eV (1.6%), and more held layers by 0.07 eV (4.1%), where the percentages are of those energies' mean size.", "method": "Plane-wave PAW DFT. rev-vdW-DF2 made the structures and vibrations, from starts that learned potentials proposed, and r²SCAN+rVV10, optB88-vdW and RPBE are single points on those structures. optB88-vdW is close kin to rev-vdW-DF2, so their agreement shows little, and RPBE has no dispersion, so it binds large fragments too weakly. A star marks what is adsorbed. Each fragment is alone in its cell on a clean face, where a film that grows is crowded and rough. Energies are electronic, with no zero-point energy unless they say so. The slab is Ir48Si48, with its lowest 48 atoms held, in a cell of 1.57 nm² by 27.5 Å, with a dipole correction. Its k-mesh is 2×2 shifted for structures and 2×2 shifted for energies, which are extrapolated from a Gaussian smearing of 0.2 eV. Each energy had a search for lower electronic states. rev-vdW-DF2's also tested for a magnet, and the other methods have spin only where it found one. Free molecules and solids were relaxed in rev-vdW-DF2 too, in cells and meshes of their own, and each method has one cutoff for them and the slab. Atoms count as bonded within 1.22 times the sum of their covalent radii plus 0.1 Å, and hollows of different stacking aren't told apart. Wavenumbers are with the slab held still, so by the reduced mass the stretch of a bond to one of its atoms is too low, by up to about half where that atom is much the lighter.", "search": "The learned potential PET-MAD relaxed 112 starts, which were made by docking it at random sites. It then tried 96 changes to the lowest. Another learned potential relaxed 144 more starts. DFT relaxed 5 of the proposed structures.", "known_errors": ["Against 9 binding energies of H, O and small molecules on Ru, Rh and Ir, derived from measurements, the mean absolute error was 0.33 eV (29% of the mean size) in rev-vdW-DF2, 0.49 (43%) in r²SCAN+rVV10, 0.33 (29%) in optB88-vdW and 0.29 (25%) in RPBE. In rev-vdW-DF2, all of them were too strong. RPBE's error is mostly that of NH₃ and two alkanes, which it binds too weakly or not at all. In rev-vdW-DF2, 7 differences between them of over 0.2 eV (0.61 on average) were 25% off, and 100% had the right sign. So rev-vdW-DF2 missed our pass mark (0.2 eV and 25%, with differences under 50% off and 85% right in sign). Trends between faces are barely tested. No measured case had a halogen, a precursor or a large ligand, or was on Mo or a compound.", "In all 26 whole reactions that were checked against tabulated enthalpies (of metal halides, carbonyls and RuO₄), all four methods put the way from the gaseous precursor to the film too far uphill, by a mean 1.6 to 1.9 eV a molecule (47% to 57% of the mean size). Their spread doesn't show this error, and how it's shared among the steps is unknown.", "A random 75 early fragments were searched again, about three times as hard and from another seed. In rev-vdW-DF2 that found a state over 0.1 eV lower (3% of a mean formation energy) in 6 of them, by at most 0.8 eV. The larger ones among them had had about 50 to 65 starts on PET-MAD, where later ones have 112."], "first_starts_that_became_something_else_on_PET-MAD": {"Ir(cyclo[CCHCHCHCH])(CO)* + H*": 2, "IrH(cyclo[CCHCHCHCH])(CO)*": 1}, "formation_energy_eV": {"reaction": "Ir(solid) + 6 CH4(g) + H2O(g) → IrCp(CO)* + 10.5 H2(g)", "rev-vdW-DF2": 6.46, "r²SCAN+rVV10": 7.19, "optB88-vdW": 6.5, "RPBE": 8.45, "range": "1.99 eV, 28% of their mean size (0.73 eV without RPBE)", "signs": "agree"}, "in_rev-vdW-DF2": {"bonded": "Ir to 4 Ir and 2 Si; C to 1 Ir (×3)", "bonds_to_the_slab_Å": {"Ir1–Si(s)": [2.32, 2.72], "Ir1–Ir(s)": [2.78, 2.8, 2.88, 3.05], "C4–Ir(s)": [2.46], "C6–Ir(s)": [2.31], "C8–Ir(s)": [2.21]}, "own_bonds_Å": {"Ir1–C2": 2.18, "C2–C4": 1.47, "C4–C6": 1.41, "C6–C8": 1.49, "Ir1–C10": 2.17, "C2–C10": 1.44, "C8–C10": 1.49, "Ir1–C12": 1.85, "C12–O13": 1.16}, "bader_charge_e": -0.47, "bader_charges_e": {"Ir1": -0.09, "C2": -0.09, "C4": -0.07, "C6": -0.1, "C8": -0.09, "C10": -0.1, "C12": 0.93, "O13": -1.12}, "work_function_eV": {"clean": 4.95, "with_it": 4.52}, "d_band_centre_of_the_bonded_atoms_when_clean_eV": -2.11, "largest_move_of_a_slab_atom_Å": 0.45, "wavenumbers_cm-1": "58 76 89 117 129 153 191 196 284 360 414 467 494 526 578 610 756 770 788 811 855 900 931 950 988 1007 1055 1064 1233 1240 1311 1338 1407 1971 2934 3066 3094 3102 3112", "poses_and_their_eV_above_it_on_the_structures_mesh": [["Ir to 4 Ir and 2 Si; C to 1 Ir (×3)", 0.0], ["Ir to 2 Ir and 2 Si", 0.1], ["Ir to 3 Ir and 2 Si; C to 1 Ir; C to 1 Si (×2)", 0.25], ["Ir to 2 Ir and 2 Si", 0.27]], "structure_Å": "Ir1 0.00 0.00 1.13; C2 -0.50 -1.32 2.79; H3 0.17 -1.18 3.64; C4 -0.77 -2.65 2.22; H5 -0.22 -3.54 2.51; C6 -2.03 -2.63 1.60; H7 -2.64 -3.52 1.41; C8 -2.63 -1.27 1.71; H9 -3.64 -1.24 2.16; C10 -1.63 -0.48 2.48; H11 -1.93 0.39 3.08; C12 0.80 1.34 2.12; O13 1.34 2.15 2.75; Si(s) -0.42 -0.30 -1.54; Ir(s) 1.65 0.88 -0.95; Ir(s) -2.61 -0.52 -0.37; Ir(s) -0.62 -2.46 -0.22; Ir(s) -0.95 2.02 -0.53; Si(s) 1.63 -1.38 0.22"}, "doubts": ["Some of these results are doubtful; see the notes after them."], "notes_on_the_results": {"doubts": ["In DFT 1 of its 5 starts didn't stay whole, and the lowest of those became Ir(Cp)* + CO*, so this minimum may be a high and short-lived one, whose energy is no guide to how strongly the face binds it."]}, "run_times": ["a search for a fragment's poses with the learned potential PET-MAD (109 atoms): 1,270 s on 16 vCPUs (Intel Xeon).", "relaxations with a learned potential, and not DFT (109 atoms): 30 s on one shared H100.", "rev-vdW-DF2 relaxation of a slab, 6 runs (96 to 109 atoms): 55 to 2,071 s each on 16 vCPUs (AMD EPYC, Intel Xeon).", "rev-vdW-DF2 single point on a slab, with a search for lower electronic states, 3 runs (96 to 109 atoms): 26 to 1,031 s each on 16 vCPUs (AMD EPYC, Intel Xeon).", "r²SCAN+rVV10 single point on a slab, with a search for lower electronic states, 2 runs (96 to 109 atoms): 161 to 179 s each on 16 vCPUs (AMD EPYC).", "optB88-vdW single point on a slab, with a search for lower electronic states, 2 runs (96 to 109 atoms): 31 to 42 s each on 16 vCPUs (AMD EPYC).", "RPBE single point on a slab, with a search for lower electronic states, 2 runs (96 to 109 atoms): 26 to 38 s each on 16 vCPUs (AMD EPYC).", "rev-vdW-DF2 force constants of an adsorbate by finite differences in the DFT code, 3 runs (109 atoms): 634 to 1,818 s each on 16 vCPUs (AMD EPYC, Intel Xeon)."]}